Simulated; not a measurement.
{"material": "amorphous Ta₀.₉Al₀.₁O₂.₄ on GaN", "family": "amorphous insulators on GaN and silicon carbide", "design": {"channel": "GaN", "host": "Ta", "guest": "Al", "share": 0.1, "nitrogen": 0}, "what": "one periodic stack of amorphous Ta₀.₉Al₀.₁O₂.₄ and GaN(0001), with two interfaces", "formula": "Al3Ga120Ta27H18N120O81", "method": "Quenched from the melt with the learned potential PET-MAD, and partly relaxed in r²SCAN with the channel's inner planes held. The barriers use this stack's line-up, HSE06 edges for the channel, and dielectric-dependent PBE0 edges for the vibrating glass. The channel is two mirrored halves, whose backs are capped with hydrogen and face each other across a gap.", "check_against_measurements": {"summary": "Barriers for holes were compared with 18 photoemission values from three groups, mostly of simple oxides on GaN. A change of insulator within one group's values was 0.63 eV off, against 1.03 eV for predicting no change, but among the metal oxides alone it was hardly better than predicting no change. Barriers for electrons failed the same check (1.6 eV off, no better than no change), and oxynitrides, the interface's own dipole and the other properties are unchecked.", "properties": {"barrier for holes": {"bar": "missed, with an error in a change of 0.63 eV, where 0.5 was allowed and predicting no change gives 1.03", "least_change_taken_as_resolved": "0.65 eV"}}, "failed": {"barrier for electrons": "an error in a change of 1.63 eV, against a bar of 0.50 and 1.60 for predicting no change"}}, "known_limit": "Against 12 measured cases on GaN and SiC, ten of this method's conduction edges were within about 0.8 eV, as often high as low. MgO's was about 3 eV too low, and that of an oxide of Al and Ti 1.5 eV too high. So a change in the barrier for electrons between insulators was no better than predicting none.", "caveats": ["By our own rule, a cell is partly crystallised if its cations' strongest Bragg peak is over half a perfect crystal's. Glassy ones have 0.15 to 0.4 of it, and some lie between.", "The hybrid's gaps of these glasses can miss those of real films by about 2 eV either way. Silica's is 9.9 eV against a measured 8.9 (Afanas'ev and Stesmans, 2000), and MgO's barriers on GaN are 2.3 eV for holes and 0.1 for electrons, against a measured 1.2 and 2.8 (Supardan and colleagues, 2019)."], "against_photoemission": "This very pair wasn't compared. In the check's Ta₂O₅ on GaN, the insulator's conduction edge over the channel's valence edge is 0.78 eV above one group's measured value, and the barrier for holes is 0.44 eV above one group's measured value. This design may miss by another amount.", "quench_ps": 13.8, "partly_crystallised": false, "strongest_bragg_peak_of_the_cations": 0.266, "barriers_ev": {"electrons": 1.359, "holes": 1.235}, "r2scan_gap_at_one_k_point_ev": 2.431, "largest_force_left_ev_angstrom": 0.112, "structure_from_learned_potential": {"lattice_angstrom": [[9.567, 5.524, 0.0], [-9.567, 5.524, 0.0], [0.0, 0.0, 46.528]], "sites_fractional": [["Ga", 0.9971, 0.5003, 0.6027], ["Ga", 0.1664, 0.834, 0.6013], ["Ga", 0.9944, 0.9967, 0.6042], ["Ga", 0.1632, 0.3319, 0.6032], ["Ga", 0.3331, 0.6662, 0.6027], ["Ga", 0.328, 0.1647, 0.6036], ["Ga", 0.4927, 0.4941, 0.6029], ["Ga", 0.6642, 0.831, 0.6022], ["Ga", 0.5005, 0.0011, 0.6038], ["Ga", 0.6649, 0.3357, 0.6], ["Ga", 0.8319, 0.6653, 0.6024], ["Ga", 0.834, 0.1674, 0.6002], ["N", 0.1668, 0.6662, 0.5892], ["N", 0.3343, 0.0013, 0.59], ["N", 0.1601, 0.1622, 0.5895], ["N", 0.3298, 0.4979, 0.5887], ["N", 0.4998, 0.8357, 0.5893], ["N", 0.4948, 0.3306, 0.589], ["N", 0.6624, 0.6615, 0.5894], ["N", 0.8299, 0.998, 0.5889], ["N", 0.6649, 0.1667, 0.5882], ["N", 0.8322, 0.5011, 0.5881], ["N", 0.9986, 0.8333, 0.5889], ["N", 0.0, 0.3362, 0.5889], ["Ga", 0.1669, 0.6664, 0.5473], ["Ga", 0.3341, 0.0008, 0.5475], ["Ga", 0.1654, 0.1657, 0.5477], ["Ga", 0.3328, 0.4996, 0.5472], ["Ga", 0.5001, 0.8339, 0.5474], ["Ga", 0.4987, 0.3331, 0.547], ["Ga", 0.666, 0.6655, 0.5473], ["Ga", 0.8333, 0.9993, 0.547], ["Ga", 0.666, 0.166, 0.5467], ["Ga", 0.8338, 0.5007, 0.5467], ["Ga", 0.9997, 0.8338, 0.5472], ["Ga", 0.0009, 0.3344, 0.547], ["N", 0.0, 0.5, 0.5334], ["N", 0.1667, 0.8333, 0.5334], ["N", 0.0, 0.0, 0.5334], ["N", 0.1667, 0.3333, 0.5334], ["N", 0.3333, 0.6667, 0.5334], ["N", 0.3333, 0.1667, 0.5334], ["N", 0.5, 0.5, 0.5334], ["N", 0.6667, 0.8333, 0.5334], ["N", 0.5, 0.0, 0.5334], ["N", 0.6667, 0.3333, 0.5334], ["N", 0.8333, 0.6667, 0.5334], ["N", 0.8333, 0.1667, 0.5334], ["Ga", 0.0, 0.5, 0.4914], ["Ga", 0.1667, 0.8333, 0.4914], ["Ga", 0.0, 0.0, 0.4914], ["Ga", 0.1667, 0.3333, 0.4914], ["Ga", 0.3333, 0.6667, 0.4914], ["Ga", 0.3333, 0.1667, 0.4914], ["Ga", 0.5, 0.5, 0.4914], ["Ga", 0.6667, 0.8333, 0.4914], ["Ga", 0.5, 0.0, 0.4914], ["Ga", 0.6667, 0.3333, 0.4914], ["Ga", 0.8333, 0.6667, 0.4914], ["Ga", 0.8333, 0.1667, 0.4914], ["N", 0.1667, 0.6667, 0.4776], ["N", 0.3333, 1.0, 0.4776], ["N", 0.1667, 0.1667, 0.4776], ["N", 0.3333, 0.5, 0.4776], ["N", 0.5, 0.8333, 0.4776], ["N", 0.5, 0.3333, 0.4776], ["N", 0.6667, 0.6667, 0.4776], ["N", 0.8333, 1.0, 0.4776], ["N", 0.6667, 0.1667, 0.4776], ["N", 0.8333, 0.5, 0.4776], ["N", 0.0, 0.8333, 0.4776], ["N", 1.0, 0.3333, 0.4776], ["Ga", 0.1667, 0.6667, 0.4356], ["Ga", 0.3333, 1.0, 0.4356], ["Ga", 0.1667, 0.1667, 0.4356], ["Ga", 0.3333, 0.5, 0.4356], ["Ga", 0.5, 0.8333, 0.4356], ["Ga", 0.5, 0.3333, 0.4356], ["Ga", 0.6667, 0.6667, 0.4356], ["Ga", 0.8333, 1.0, 0.4356], ["Ga", 0.6667, 0.1667, 0.4356], ["Ga", 0.8333, 0.5, 0.4356], ["Ga", 0.0, 0.8333, 0.4356], ["Ga", 1.0, 0.3333, 0.4356], ["N", 0.0, 0.5, 0.4218], ["N", 0.1667, 0.8333, 0.4218], ["N", 0.0, 0.0, 0.4218], ["N", 0.1667, 0.3333, 0.4218], ["N", 0.3333, 0.6667, 0.4218], ["N", 0.3333, 0.1667, 0.4218], ["N", 0.5, 0.5, 0.4218], ["N", 0.6667, 0.8333, 0.4218], ["N", 0.5, 0.0, 0.4218], ["N", 0.6667, 0.3333, 0.4218], ["N", 0.8333, 0.6667, 0.4218], ["N", 0.8333, 0.1667, 0.4218], ["Ga", 0.0, 0.5, 0.3797], ["Ga", 0.1667, 0.8333, 0.3797], ["Ga", 0.0, 0.0, 0.3797], ["Ga", 0.1667, 0.3333, 0.3797], ["Ga", 0.3333, 0.6667, 0.3797], ["Ga", 0.3333, 0.1667, 0.3797], ["Ga", 0.5, 0.5, 0.3797], ["Ga", 0.6667, 0.8333, 0.3797], ["Ga", 0.5, 0.0, 0.3797], ["Ga", 0.6667, 0.3333, 0.3797], ["Ga", 0.8333, 0.6667, 0.3797], ["Ga", 0.8333, 0.1667, 0.3797], ["N", 0.1667, 0.6667, 0.366], ["N", 0.3333, 1.0, 0.366], ["N", 0.1667, 0.1667, 0.366], ["N", 0.3333, 0.5, 0.366], ["N", 0.5, 0.8333, 0.366], ["N", 0.5, 0.3333, 0.366], ["N", 0.6667, 0.6667, 0.366], ["N", 0.8333, 1.0, 0.366], ["N", 0.6667, 0.1667, 0.366], ["N", 0.8333, 0.5, 0.366], ["N", 0.0, 0.8333, 0.366], ["N", 1.0, 0.3333, 0.366], ["H", 0.3333, 1.0, 0.3441], ["H", 0.1667, 0.1667, 0.3441], ["H", 0.3333, 0.5, 0.3441], ["H", 0.5, 0.8333, 0.3441], ["H", 0.6667, 0.6667, 0.3441], ["H", 0.6667, 0.1667, 0.3441], ["H", 0.8333, 0.5, 0.3441], ["H", 0.0, 0.8333, 0.3441], ["H", 1.0, 0.3333, 0.3441], ["Ga", 0.0024, 0.5039, 0.9998], ["Ga", 0.1651, 0.8347, 0.0008], ["Ga", 0.9962, 0.0012, 0.0009], ["Ga", 0.165, 0.3318, 0.0034], ["Ga", 0.3354, 0.6656, 1.0], ["Ga", 0.334, 0.1681, 0.0013], ["Ga", 0.5011, 0.5001, 0.001], ["Ga", 0.6676, 0.8359, 0.0005], ["Ga", 0.4977, 0.0012, 0.0016], ["Ga", 0.6671, 0.3392, 0.9973], ["Ga", 0.8371, 0.6688, 0.9994], ["Ga", 0.831, 0.1668, 0.9997], ["N", 0.1707, 0.6702, 0.0137], ["N", 0.3292, 0.9997, 0.0153], ["N", 0.1644, 0.1643, 0.0145], ["N", 0.3349, 0.5, 0.0147], ["N", 0.4992, 0.8329, 0.0138], ["N", 0.5001, 0.3348, 0.0142], ["N", 0.6683, 0.6675, 0.0131], ["N", 0.8324, 0.0024, 0.0149], ["N", 0.6662, 0.1718, 0.0128], ["N", 0.8363, 0.5029, 0.0135], ["N", 0.9987, 0.8348, 0.014], ["N", 0.9982, 0.3347, 0.0135], ["Ga", 0.1674, 0.6673, 0.0556], ["Ga", 0.3325, 0.9997, 0.0563], ["Ga", 0.1665, 0.1655, 0.0562], ["Ga", 0.3344, 0.5006, 0.0563], ["Ga", 0.4998, 0.8331, 0.0557], ["Ga", 0.5007, 0.3335, 0.0557], ["Ga", 0.6675, 0.667, 0.0555], ["Ga", 0.8334, 0.0006, 0.0561], ["Ga", 0.6669, 0.1682, 0.0551], ["Ga", 0.8334, 0.5001, 0.0552], ["Ga", 0.9997, 0.8332, 0.0558], ["Ga", 0.9989, 0.3335, 0.0557], ["N", 0.0, 0.5, 0.0696], ["N", 0.1667, 0.8333, 0.0696], ["N", 0.0, 0.0, 0.0696], ["N", 0.1667, 0.3333, 0.0696], ["N", 0.3333, 0.6667, 0.0696], ["N", 0.3333, 0.1667, 0.0696], ["N", 0.5, 0.5, 0.0696], ["N", 0.6667, 0.8333, 0.0696], ["N", 0.5, 0.0, 0.0696], ["N", 0.6667, 0.3333, 0.0696], ["N", 0.8333, 0.6667, 0.0696], ["N", 0.8333, 0.1667, 0.0696], ["Ga", 0.0, 0.5, 0.1116], ["Ga", 0.1667, 0.8333, 0.1116], ["Ga", 0.0, 0.0, 0.1116], ["Ga", 0.1667, 0.3333, 0.1116], ["Ga", 0.3333, 0.6667, 0.1116], ["Ga", 0.3333, 0.1667, 0.1116], ["Ga", 0.5, 0.5, 0.1116], ["Ga", 0.6667, 0.8333, 0.1116], ["Ga", 0.5, 0.0, 0.1116], ["Ga", 0.6667, 0.3333, 0.1116], ["Ga", 0.8333, 0.6667, 0.1116], ["Ga", 0.8333, 0.1667, 0.1116], ["N", 0.1667, 0.6667, 0.1254], ["N", 0.3333, 1.0, 0.1254], ["N", 0.1667, 0.1667, 0.1254], ["N", 0.3333, 0.5, 0.1254], ["N", 0.5, 0.8333, 0.1254], ["N", 0.5, 0.3333, 0.1254], ["N", 0.6667, 0.6667, 0.1254], ["N", 0.8333, 1.0, 0.1254], ["N", 0.6667, 0.1667, 0.1254], ["N", 0.8333, 0.5, 0.1254], ["N", 0.0, 0.8333, 0.1254], ["N", 1.0, 0.3333, 0.1254], ["Ga", 0.1667, 0.6667, 0.1675], ["Ga", 0.3333, 1.0, 0.1675], ["Ga", 0.1667, 0.1667, 0.1675], ["Ga", 0.3333, 0.5, 0.1675], ["Ga", 0.5, 0.8333, 0.1675], ["Ga", 0.5, 0.3333, 0.1675], ["Ga", 0.6667, 0.6667, 0.1675], ["Ga", 0.8333, 1.0, 0.1675], ["Ga", 0.6667, 0.1667, 0.1675], ["Ga", 0.8333, 0.5, 0.1675], ["Ga", 0.0, 0.8333, 0.1675], ["Ga", 1.0, 0.3333, 0.1675], ["N", 0.0, 0.5, 0.1812], ["N", 0.1667, 0.8333, 0.1812], ["N", 0.0, 0.0, 0.1812], ["N", 0.1667, 0.3333, 0.1812], ["N", 0.3333, 0.6667, 0.1812], ["N", 0.3333, 0.1667, 0.1812], ["N", 0.5, 0.5, 0.1812], ["N", 0.6667, 0.8333, 0.1812], ["N", 0.5, 0.0, 0.1812], ["N", 0.6667, 0.3333, 0.1812], ["N", 0.8333, 0.6667, 0.1812], ["N", 0.8333, 0.1667, 0.1812], ["Ga", 0.0, 0.5, 0.2233], ["Ga", 0.1667, 0.8333, 0.2233], ["Ga", 0.0, 0.0, 0.2233], ["Ga", 0.1667, 0.3333, 0.2233], ["Ga", 0.3333, 0.6667, 0.2233], ["Ga", 0.3333, 0.1667, 0.2233], ["Ga", 0.5, 0.5, 0.2233], ["Ga", 0.6667, 0.8333, 0.2233], ["Ga", 0.5, 0.0, 0.2233], ["Ga", 0.6667, 0.3333, 0.2233], ["Ga", 0.8333, 0.6667, 0.2233], ["Ga", 0.8333, 0.1667, 0.2233], ["N", 0.1667, 0.6667, 0.237], ["N", 0.3333, 1.0, 0.237], ["N", 0.1667, 0.1667, 0.237], ["N", 0.3333, 0.5, 0.237], ["N", 0.5, 0.8333, 0.237], ["N", 0.5, 0.3333, 0.237], ["N", 0.6667, 0.6667, 0.237], ["N", 0.8333, 1.0, 0.237], ["N", 0.6667, 0.1667, 0.237], ["N", 0.8333, 0.5, 0.237], ["N", 0.0, 0.8333, 0.237], ["N", 1.0, 0.3333, 0.237], ["H", 0.3333, 1.0, 0.259], ["H", 0.1667, 0.1667, 0.259], ["H", 0.3333, 0.5, 0.259], ["H", 0.5, 0.8333, 0.259], ["H", 0.6667, 0.6667, 0.259], ["H", 0.6667, 0.1667, 0.259], ["H", 0.8333, 0.5, 0.259], ["H", 0.0, 0.8333, 0.259], ["H", 1.0, 0.3333, 0.259], ["O", 0.071, 0.75, 0.7647], ["O", 0.4418, 0.0724, 0.907], ["Ta", 0.2695, 0.1823, 0.7275], ["Ta", 0.6881, 0.1935, 0.6569], ["O", 0.3193, 0.8174, 0.9244], ["Ta", 0.1184, 0.2256, 0.8891], ["O", 0.323, 0.6201, 0.9607], ["O", 0.2375, 0.6238, 0.8008], ["O", 0.8545, 0.622, 0.8563], ["O", 0.3156, 0.4876, 0.6875], ["O", 0.8002, 0.6842, 0.7998], ["Ta", 0.3894, 0.7043, 0.778], ["O", 0.6699, 0.5739, 0.9091], ["O", 0.6414, 0.1456, 0.7473], ["O", 0.553, 0.091, 0.8014], ["O", 0.9718, 0.7843, 0.8945], ["O", 0.987, 0.5277, 0.6415], ["O", 0.1298, 0.6493, 0.6917], ["O", 0.6728, 0.3896, 0.9605], ["Ta", 0.7752, 0.7095, 0.8821], ["O", 0.6124, 0.8641, 0.7562], ["O", 0.6324, 0.9724, 0.9131], ["O", 0.506, 0.5105, 0.9587], ["O", 0.4303, 0.2761, 0.7545], ["O", 0.6116, 0.5787, 0.851], ["Ta", 0.7965, 0.299, 0.734], ["O", 0.0614, 0.6274, 0.9029], ["Ta", 0.7675, 0.8654, 0.7371], ["Ta", 0.1538, 0.4721, 0.832], ["Ta", 0.7846, 0.9981, 0.9356], ["O", 0.3439, 0.5336, 0.8401], ["O", 0.0827, 0.864, 0.8392], ["O", 0.5606, 0.0229, 0.8598], ["Ta", 0.279, 0.6233, 0.7031], ["O", 0.3898, 0.8783, 0.7682], ["O", 0.4634, 0.477, 0.6436], ["O", 0.0735, 0.5759, 0.8455], ["Ta", 0.9924, 0.8621, 0.9355], ["Ta", 0.7266, 0.5135, 0.8241], ["O", 0.2731, 0.8375, 0.8708], ["O", 0.1888, 0.2483, 0.7575], ["O", 0.4184, 0.5449, 0.7744], ["Ta", 0.5291, 0.6983, 0.8468], ["O", 0.9452, 0.2834, 0.7457], ["Ta", 0.2798, 0.2875, 0.6671], ["Ta", 0.8297, 0.8183, 0.6685], ["O", 0.4048, 0.2947, 0.6993], ["O", 0.5215, 0.7788, 0.8116], ["Ta", 0.1699, 0.6279, 0.933], ["O", 0.8236, 0.478, 0.7419], ["Ta", 0.4983, 0.6446, 0.6637], ["O", 0.1443, 0.8421, 0.96], ["O", 0.3137, 0.1756, 0.6427], ["O", 0.0183, 0.0668, 0.8065], ["Ta", 0.3832, 0.3621, 0.7832], ["Ta", 0.0247, 0.6871, 0.6626], ["Ta", 0.8816, 0.6348, 0.7689], ["O", 0.2737, 0.2634, 0.8141], ["Ta", 0.1716, 0.0543, 0.8244], ["O", 0.9452, 0.9584, 0.6425], ["Ta", 0.9776, 0.1696, 0.7797], ["O", 0.036, 0.5361, 0.9612], ["O", 0.0914, 0.3418, 0.8637], ["O", 0.1887, 0.3267, 0.9641], ["O", 0.8477, 0.491, 0.7976], ["O", 0.2459, 0.0051, 0.7328], ["O", 0.9251, 0.0099, 0.7516], ["O", 0.3706, 0.6744, 0.6409], ["O", 0.8398, 0.6821, 0.9585], ["O", 0.4558, 0.7436, 0.8785], ["O", 0.801, 0.9264, 0.6988], ["Al", 0.677, 0.5322, 0.9453], ["O", 0.5313, 0.032, 0.6438], ["O", 0.34, 0.1617, 0.962], ["O", 0.969, 0.9841, 0.9608], ["O", 0.4554, 0.7589, 0.6939], ["O", 0.6723, 0.3333, 0.6398], ["O", 0.1655, 0.3213, 0.6421], ["O", 0.8265, 0.8552, 0.9161], ["O", 0.0595, 0.3406, 0.803], ["O", 0.9607, 0.1352, 0.9113], ["O", 0.8301, 0.1825, 0.6398], ["O", 0.6519, 0.6654, 0.6862], ["O", 0.556, 0.4228, 0.8026], ["O", 0.6764, 0.8562, 0.9617], ["Ta", 0.4586, 0.9136, 0.8929], ["Ta", 0.3304, 0.0154, 0.9404], ["O", 0.4546, 0.9925, 0.9641], ["O", 0.9562, 0.779, 0.6889], ["O", 0.1584, 0.8274, 0.6413], ["O", 0.1208, 0.1021, 0.8641], ["O", 0.3599, 0.1162, 0.8425], ["Ta", 0.5371, 0.1475, 0.8369], ["Al", 0.2408, 0.9068, 0.7635], ["Al", 0.609, 0.0185, 0.774], ["O", 0.2933, 0.3247, 0.9101], ["O", 0.757, 0.2572, 0.6947], ["O", 0.2765, 0.6222, 0.7421], ["O", 0.2133, 0.5016, 0.9149], ["O", 0.6738, 0.3348, 0.8432], ["Ta", 0.0821, 0.7319, 0.8658], ["O", 0.8253, 0.1453, 0.9608], ["O", 0.6589, 0.7914, 0.6416], ["O", 0.7903, 0.713, 0.7443], ["Ta", 0.3212, 0.4526, 0.9409], ["O", 0.1604, 0.0006, 0.9201], ["O", 0.147, 0.1697, 0.6952], ["O", 0.8508, 0.6757, 0.6423], ["O", 0.7903, 0.0935, 0.787], ["O", 0.7164, 0.8247, 0.8634], ["O", 0.2309, 0.0049, 0.7916]]}, "structure_after_r2scan": {"lattice_angstrom": [[9.567, 5.524, 0.0], [-9.567, 5.524, 0.0], [0.0, 0.0, 46.528]], "sites_fractional": [["Ga", 0.9979, 0.4996, 0.6028], ["Ga", 0.1671, 0.8329, 0.6013], ["Ga", 0.9955, 0.9963, 0.6041], ["Ga", 0.1647, 0.3315, 0.6034], ["Ga", 0.3343, 0.6652, 0.6024], ["Ga", 0.3287, 0.1643, 0.6036], ["Ga", 0.4937, 0.4939, 0.6031], ["Ga", 0.6652, 0.8307, 0.6022], ["Ga", 0.5011, 0.0001, 0.6039], ["Ga", 0.6659, 0.3347, 0.6005], ["Ga", 0.833, 0.6648, 0.6025], ["Ga", 0.8346, 0.1668, 0.6005], ["N", 0.1677, 0.6655, 0.5891], ["N", 0.335, 0.0008, 0.59], ["N", 0.1612, 0.1619, 0.5895], ["N", 0.331, 0.4969, 0.5886], ["N", 0.5011, 0.8353, 0.5892], ["N", 0.4961, 0.3303, 0.5893], ["N", 0.6634, 0.6612, 0.5895], ["N", 0.8309, 0.9976, 0.589], ["N", 0.6657, 0.1662, 0.5882], ["N", 0.8327, 0.5002, 0.5882], ["N", 0.9995, 0.8327, 0.5889], ["N", 0.001, 0.3354, 0.5891], ["Ga", 0.167, 0.6662, 0.5472], ["Ga", 0.3342, 0.0007, 0.5476], ["Ga", 0.1656, 0.1658, 0.5477], ["Ga", 0.3329, 0.4994, 0.5472], ["Ga", 0.5003, 0.8341, 0.5473], ["Ga", 0.499, 0.3331, 0.5472], ["Ga", 0.6661, 0.6654, 0.5474], ["Ga", 0.8333, 0.9994, 0.5471], ["Ga", 0.6661, 0.1661, 0.5468], ["Ga", 0.8337, 0.5005, 0.5468], ["Ga", 0.9998, 0.8337, 0.5472], ["Ga", 0.001, 0.3344, 0.5472], ["N", 0.0, 0.5, 0.5334], ["N", 0.1667, 0.8333, 0.5334], ["N", 0.0, 0.0, 0.5334], ["N", 0.1667, 0.3333, 0.5334], ["N", 0.3333, 0.6667, 0.5334], ["N", 0.3333, 0.1667, 0.5334], ["N", 0.5, 0.5, 0.5334], ["N", 0.6667, 0.8333, 0.5334], ["N", 0.5, 0.0, 0.5334], ["N", 0.6667, 0.3333, 0.5334], ["N", 0.8333, 0.6667, 0.5334], ["N", 0.8333, 0.1667, 0.5334], ["Ga", 0.0, 0.5, 0.4914], ["Ga", 0.1667, 0.8333, 0.4914], ["Ga", 0.0, 0.0, 0.4914], ["Ga", 0.1667, 0.3333, 0.4914], ["Ga", 0.3333, 0.6667, 0.4914], ["Ga", 0.3333, 0.1667, 0.4914], ["Ga", 0.5, 0.5, 0.4914], ["Ga", 0.6667, 0.8333, 0.4914], ["Ga", 0.5, 0.0, 0.4914], ["Ga", 0.6667, 0.3333, 0.4914], ["Ga", 0.8333, 0.6667, 0.4914], ["Ga", 0.8333, 0.1667, 0.4914], ["N", 0.1667, 0.6667, 0.4776], ["N", 0.3333, 1.0, 0.4776], ["N", 0.1667, 0.1667, 0.4776], ["N", 0.3333, 0.5, 0.4776], ["N", 0.5, 0.8333, 0.4776], ["N", 0.5, 0.3333, 0.4776], ["N", 0.6667, 0.6667, 0.4776], ["N", 0.8333, 1.0, 0.4776], ["N", 0.6667, 0.1667, 0.4776], ["N", 0.8333, 0.5, 0.4776], ["N", 0.0, 0.8333, 0.4776], ["N", 1.0, 0.3333, 0.4776], ["Ga", 0.1667, 0.6667, 0.4356], ["Ga", 0.3333, 1.0, 0.4356], ["Ga", 0.1667, 0.1667, 0.4356], ["Ga", 0.3333, 0.5, 0.4356], ["Ga", 0.5, 0.8333, 0.4356], ["Ga", 0.5, 0.3333, 0.4356], ["Ga", 0.6667, 0.6667, 0.4356], ["Ga", 0.8333, 1.0, 0.4356], ["Ga", 0.6667, 0.1667, 0.4356], ["Ga", 0.8333, 0.5, 0.4356], ["Ga", 0.0, 0.8333, 0.4356], ["Ga", 1.0, 0.3333, 0.4356], ["N", 0.0, 0.5, 0.4218], ["N", 0.1667, 0.8333, 0.4218], ["N", 0.0, 0.0, 0.4218], ["N", 0.1667, 0.3333, 0.4218], ["N", 0.3333, 0.6667, 0.4218], ["N", 0.3333, 0.1667, 0.4218], ["N", 0.5, 0.5, 0.4218], ["N", 0.6667, 0.8333, 0.4218], ["N", 0.5, 0.0, 0.4218], ["N", 0.6667, 0.3333, 0.4218], ["N", 0.8333, 0.6667, 0.4218], ["N", 0.8333, 0.1667, 0.4218], ["Ga", 0.0, 0.5, 0.3797], ["Ga", 0.1667, 0.8333, 0.3797], ["Ga", 0.0, 0.0, 0.3797], ["Ga", 0.1667, 0.3333, 0.3797], ["Ga", 0.3333, 0.6667, 0.3797], ["Ga", 0.3333, 0.1667, 0.3797], ["Ga", 0.5, 0.5, 0.3797], ["Ga", 0.6667, 0.8333, 0.3797], ["Ga", 0.5, 0.0, 0.3797], ["Ga", 0.6667, 0.3333, 0.3797], ["Ga", 0.8333, 0.6667, 0.3797], ["Ga", 0.8333, 0.1667, 0.3797], ["N", 0.1667, 0.6667, 0.366], ["N", 0.3333, 1.0, 0.366], ["N", 0.1667, 0.1667, 0.366], ["N", 0.3333, 0.5, 0.366], ["N", 0.5, 0.8333, 0.366], ["N", 0.5, 0.3333, 0.366], ["N", 0.6667, 0.6667, 0.366], ["N", 0.8333, 1.0, 0.366], ["N", 0.6667, 0.1667, 0.366], ["N", 0.8333, 0.5, 0.366], ["N", 0.0, 0.8333, 0.366], ["N", 1.0, 0.3333, 0.366], ["H", 0.3333, 1.0, 0.3441], ["H", 0.1667, 0.1667, 0.3441], ["H", 0.3333, 0.5, 0.3441], ["H", 0.5, 0.8333, 0.3441], ["H", 0.6667, 0.6667, 0.3441], ["H", 0.6667, 0.1667, 0.3441], ["H", 0.8333, 0.5, 0.3441], ["H", 0.0, 0.8333, 0.3441], ["H", 1.0, 0.3333, 0.3441], ["Ga", 0.0039, 0.5046, 0.9991], ["Ga", 0.1665, 0.8352, 0.0013], ["Ga", 0.9975, 0.0015, 0.0009], ["Ga", 0.1667, 0.3312, 0.0036], ["Ga", 0.3368, 0.6647, 0.9992], ["Ga", 0.3353, 0.168, 0.0015], ["Ga", 0.5036, 0.5007, 0.0014], ["Ga", 0.6696, 0.8366, 0.0001], ["Ga", 0.4985, 0.0004, 0.0018], ["Ga", 0.6687, 0.3388, 0.9973], ["Ga", 0.8382, 0.6691, 0.9995], ["Ga", 0.8322, 0.167, 0.9997], ["N", 0.1725, 0.67, 0.0133], ["N", 0.3308, 0.0001, 0.0155], ["N", 0.1657, 0.1637, 0.0147], ["N", 0.3365, 0.5003, 0.0146], ["N", 0.5003, 0.8317, 0.0136], ["N", 0.5019, 0.3349, 0.0142], ["N", 0.6701, 0.6685, 0.0133], ["N", 0.8339, 0.0028, 0.0148], ["N", 0.6671, 0.1713, 0.0128], ["N", 0.8383, 0.5032, 0.0134], ["N", 0.9997, 0.8352, 0.0141], ["N", 0.0002, 0.3357, 0.0132], ["Ga", 0.1677, 0.6671, 0.0554], ["Ga", 0.3327, 0.9999, 0.0565], ["Ga", 0.1665, 0.1653, 0.0564], ["Ga", 0.3345, 0.5009, 0.0563], ["Ga", 0.4998, 0.8327, 0.0556], ["Ga", 0.5009, 0.3335, 0.0558], ["Ga", 0.6677, 0.6673, 0.0555], ["Ga", 0.8334, 0.0005, 0.0561], ["Ga", 0.6669, 0.1682, 0.0551], ["Ga", 0.8338, 0.5002, 0.0552], ["Ga", 0.9996, 0.8333, 0.0559], ["Ga", 0.999, 0.3337, 0.0556], ["N", 0.0, 0.5, 0.0696], ["N", 0.1667, 0.8333, 0.0696], ["N", 0.0, 0.0, 0.0696], ["N", 0.1667, 0.3333, 0.0696], ["N", 0.3333, 0.6667, 0.0696], ["N", 0.3333, 0.1667, 0.0696], ["N", 0.5, 0.5, 0.0696], ["N", 0.6667, 0.8333, 0.0696], ["N", 0.5, 0.0, 0.0696], ["N", 0.6667, 0.3333, 0.0696], ["N", 0.8333, 0.6667, 0.0696], ["N", 0.8333, 0.1667, 0.0696], ["Ga", 0.0, 0.5, 0.1116], ["Ga", 0.1667, 0.8333, 0.1116], ["Ga", 0.0, 0.0, 0.1116], ["Ga", 0.1667, 0.3333, 0.1116], ["Ga", 0.3333, 0.6667, 0.1116], ["Ga", 0.3333, 0.1667, 0.1116], ["Ga", 0.5, 0.5, 0.1116], ["Ga", 0.6667, 0.8333, 0.1116], ["Ga", 0.5, 0.0, 0.1116], ["Ga", 0.6667, 0.3333, 0.1116], ["Ga", 0.8333, 0.6667, 0.1116], ["Ga", 0.8333, 0.1667, 0.1116], ["N", 0.1667, 0.6667, 0.1254], ["N", 0.3333, 1.0, 0.1254], ["N", 0.1667, 0.1667, 0.1254], ["N", 0.3333, 0.5, 0.1254], ["N", 0.5, 0.8333, 0.1254], ["N", 0.5, 0.3333, 0.1254], ["N", 0.6667, 0.6667, 0.1254], ["N", 0.8333, 1.0, 0.1254], ["N", 0.6667, 0.1667, 0.1254], ["N", 0.8333, 0.5, 0.1254], ["N", 0.0, 0.8333, 0.1254], ["N", 1.0, 0.3333, 0.1254], ["Ga", 0.1667, 0.6667, 0.1675], ["Ga", 0.3333, 1.0, 0.1675], ["Ga", 0.1667, 0.1667, 0.1675], ["Ga", 0.3333, 0.5, 0.1675], ["Ga", 0.5, 0.8333, 0.1675], ["Ga", 0.5, 0.3333, 0.1675], ["Ga", 0.6667, 0.6667, 0.1675], ["Ga", 0.8333, 1.0, 0.1675], ["Ga", 0.6667, 0.1667, 0.1675], ["Ga", 0.8333, 0.5, 0.1675], ["Ga", 0.0, 0.8333, 0.1675], ["Ga", 1.0, 0.3333, 0.1675], ["N", 0.0, 0.5, 0.1812], ["N", 0.1667, 0.8333, 0.1812], ["N", 0.0, 0.0, 0.1812], ["N", 0.1667, 0.3333, 0.1812], ["N", 0.3333, 0.6667, 0.1812], ["N", 0.3333, 0.1667, 0.1812], ["N", 0.5, 0.5, 0.1812], ["N", 0.6667, 0.8333, 0.1812], ["N", 0.5, 0.0, 0.1812], ["N", 0.6667, 0.3333, 0.1812], ["N", 0.8333, 0.6667, 0.1812], ["N", 0.8333, 0.1667, 0.1812], ["Ga", 0.0, 0.5, 0.2233], ["Ga", 0.1667, 0.8333, 0.2233], ["Ga", 0.0, 0.0, 0.2233], ["Ga", 0.1667, 0.3333, 0.2233], ["Ga", 0.3333, 0.6667, 0.2233], ["Ga", 0.3333, 0.1667, 0.2233], ["Ga", 0.5, 0.5, 0.2233], ["Ga", 0.6667, 0.8333, 0.2233], ["Ga", 0.5, 0.0, 0.2233], ["Ga", 0.6667, 0.3333, 0.2233], ["Ga", 0.8333, 0.6667, 0.2233], ["Ga", 0.8333, 0.1667, 0.2233], ["N", 0.1667, 0.6667, 0.237], ["N", 0.3333, 1.0, 0.237], ["N", 0.1667, 0.1667, 0.237], ["N", 0.3333, 0.5, 0.237], ["N", 0.5, 0.8333, 0.237], ["N", 0.5, 0.3333, 0.237], ["N", 0.6667, 0.6667, 0.237], ["N", 0.8333, 1.0, 0.237], ["N", 0.6667, 0.1667, 0.237], ["N", 0.8333, 0.5, 0.237], ["N", 0.0, 0.8333, 0.237], ["N", 1.0, 0.3333, 0.237], ["H", 0.3333, 1.0, 0.259], ["H", 0.1667, 0.1667, 0.259], ["H", 0.3333, 0.5, 0.259], ["H", 0.5, 0.8333, 0.259], ["H", 0.6667, 0.6667, 0.259], ["H", 0.6667, 0.1667, 0.259], ["H", 0.8333, 0.5, 0.259], ["H", 0.0, 0.8333, 0.259], ["H", 1.0, 0.3333, 0.259], ["O", 0.0833, 0.7593, 0.7661], ["O", 0.445, 0.0709, 0.9082], ["Ta", 0.2817, 0.189, 0.7279], ["Ta", 0.6871, 0.1884, 0.6576], ["O", 0.3177, 0.8104, 0.9243], ["Ta", 0.122, 0.2529, 0.8898], ["O", 0.3242, 0.6137, 0.9596], ["O", 0.2487, 0.6349, 0.7997], ["O", 0.8605, 0.6327, 0.8556], ["O", 0.3217, 0.489, 0.688], ["O", 0.8098, 0.6899, 0.7995], ["Ta", 0.4038, 0.715, 0.7779], ["O", 0.6707, 0.5736, 0.9093], ["O", 0.6479, 0.1605, 0.7496], ["O", 0.5601, 0.1011, 0.8035], ["O", 0.9701, 0.7703, 0.897], ["O", 0.9878, 0.5258, 0.6415], ["O", 0.1335, 0.6489, 0.6914], ["O", 0.6765, 0.3874, 0.9603], ["Ta", 0.7773, 0.7105, 0.8825], ["O", 0.6209, 0.8737, 0.7564], ["O", 0.6361, 0.9725, 0.9135], ["O", 0.5119, 0.5093, 0.9595], ["O", 0.4432, 0.2875, 0.7541], ["O", 0.6144, 0.5803, 0.8513], ["Ta", 0.8023, 0.3054, 0.734], ["O", 0.0714, 0.6191, 0.9002], ["Ta", 0.7765, 0.8735, 0.7377], ["Ta", 0.157, 0.4842, 0.8309], ["Ta", 0.7897, 0.0009, 0.9356], ["O", 0.3449, 0.54, 0.8399], ["O", 0.0885, 0.8841, 0.8432], ["O", 0.5654, 0.0287, 0.8612], ["Ta", 0.2844, 0.6261, 0.703], ["O", 0.4044, 0.8928, 0.7695], ["O", 0.4673, 0.4769, 0.6437], ["O", 0.0781, 0.5945, 0.8419], ["Ta", 0.9961, 0.8623, 0.936], ["Ta", 0.734, 0.5189, 0.8235], ["O", 0.2783, 0.8425, 0.8709], ["O", 0.2019, 0.2578, 0.7575], ["O", 0.4323, 0.5557, 0.7741], ["Ta", 0.5334, 0.7005, 0.8473], ["O", 0.9484, 0.2851, 0.7458], ["Ta", 0.2853, 0.2892, 0.6673], ["Ta", 0.8357, 0.8207, 0.6686], ["O", 0.4137, 0.2975, 0.6986], ["O", 0.5304, 0.7849, 0.8122], ["Ta", 0.1712, 0.6179, 0.9316], ["O", 0.8377, 0.4894, 0.7405], ["Ta", 0.5037, 0.6466, 0.6637], ["O", 0.1455, 0.8445, 0.9609], ["O", 0.3162, 0.1752, 0.6428], ["O", 0.0277, 0.0788, 0.8071], ["Ta", 0.391, 0.3707, 0.7827], ["Ta", 0.0273, 0.6858, 0.6626], ["Ta", 0.8933, 0.6422, 0.7686], ["O", 0.2842, 0.2757, 0.814], ["Ta", 0.1812, 0.0702, 0.8264], ["O", 0.9506, 0.9605, 0.6425], ["Ta", 0.9804, 0.1757, 0.7802], ["O", 0.038, 0.5368, 0.9603], ["O", 0.0859, 0.3608, 0.8631], ["O", 0.1958, 0.32, 0.9647], ["O", 0.8519, 0.4931, 0.7967], ["O", 0.258, 0.0127, 0.7346], ["O", 0.9338, 0.019, 0.752], ["O", 0.3744, 0.6719, 0.6404], ["O", 0.8414, 0.6815, 0.9588], ["O", 0.4586, 0.7437, 0.8793], ["O", 0.8089, 0.9285, 0.6991], ["Al", 0.6808, 0.5307, 0.9453], ["O", 0.5313, 0.0277, 0.6437], ["O", 0.3435, 0.161, 0.9622], ["O", 0.9724, 0.9867, 0.9608], ["O", 0.46, 0.7614, 0.6927], ["O", 0.6735, 0.3287, 0.6402], ["O", 0.1702, 0.323, 0.6423], ["O", 0.8349, 0.8609, 0.9155], ["O", 0.0663, 0.3509, 0.802], ["O", 0.9649, 0.1452, 0.9114], ["O", 0.8293, 0.1799, 0.64], ["O", 0.6576, 0.6665, 0.6858], ["O", 0.5638, 0.4283, 0.8026], ["O", 0.682, 0.8568, 0.9614], ["Ta", 0.4613, 0.9139, 0.8932], ["Ta", 0.3311, 0.0128, 0.9411], ["O", 0.4537, 0.9854, 0.9644], ["O", 0.9621, 0.7815, 0.6887], ["O", 0.161, 0.825, 0.6412], ["O", 0.1326, 0.1353, 0.8644], ["O", 0.3689, 0.1306, 0.8444], ["Ta", 0.545, 0.1579, 0.8389], ["Al", 0.2519, 0.9174, 0.7659], ["Al", 0.611, 0.0277, 0.7751], ["O", 0.3012, 0.3251, 0.91], ["O", 0.7574, 0.2521, 0.6953], ["O", 0.2919, 0.6367, 0.7419], ["O", 0.202, 0.4775, 0.9153], ["O", 0.6857, 0.3447, 0.8442], ["Ta", 0.0869, 0.7386, 0.8659], ["O", 0.8267, 0.1464, 0.9608], ["O", 0.6635, 0.7941, 0.6416], ["O", 0.8019, 0.7227, 0.7444], ["Ta", 0.3273, 0.4456, 0.9415], ["O", 0.1636, 0.9947, 0.9196], ["O", 0.1557, 0.1735, 0.6959], ["O", 0.8534, 0.6757, 0.6423], ["O", 0.7945, 0.099, 0.788], ["O", 0.7198, 0.8271, 0.8639], ["O", 0.2383, 0.012, 0.7942]]}, "definitions": "The barrier for holes is the channel's valence edge less the insulator's, and that for electrons is the insulator's conduction edge less the channel's. By our own rule, the glass's valence edge passes over one filled level for every 20 anions, which in oxides usually puts it 0.2 to 0.7 eV under the highest, and with nitrogen can put it further. Its conduction edge passes over up to as many empty levels that are spread over fewer than ten atoms.", "run_times": ["r²SCAN and HSE06 on the channel's crystal (4 atoms): 11 s on 16 vCPUs (Intel Xeon).", "melt, quench and vibrations of the glass with PET-MAD, 6 runs (102 atoms): 797 to 1,451 s each on 4 vCPUs (AMD EPYC, Intel Xeon).", "r²SCAN relaxation of the glass in the DFT code, 6 runs (102 atoms): 92 to 294 s each on 16 vCPUs (AMD EPYC).", "levels of the glass in the DFT code, once with HSE06 and twice with dielectric-dependent PBE0, 6 runs (102 atoms): 207 to 438 s each on 16 vCPUs (AMD EPYC, Intel Xeon).", "melt and quench of the insulator on the channel with PET-MAD, 10 runs (279 atoms): 1,148 to 1,778 s each on 16 vCPUs (AMD EPYC, Intel Xeon).", "r²SCAN relaxation of the stack in the DFT code, 10 runs (369 atoms): 401 to 1,709 s each on 16 vCPUs (AMD EPYC, Intel Xeon)."]}